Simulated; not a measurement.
{"fragment": "Al(CH3CH(CH2)CH3)2Cp", "formula": "AlC13H23", "abbreviations": {"CH3CH(CH2)CH3": "isobutyl, C4H9", "Cp": "cyclopentadienyl, C5H5"}, "face": "RhAl(110)", "about": "Part of a network of reactions for the thermal atomic layer deposition of RhAl on itself. The slab was cut from the crystal at rev-vdW-DF2's lattice (a = 2.990 Å), and is 6.4 Å thick, with its lowest 50% of atoms held and Al and Rh outermost. In rev-vdW-DF2 it had the lowest surface energy of 8 endings of 5 low-index faces that aren't polar, each in its smallest cell, at chemical potentials midway between those of the film's equilibria with its two neighbouring solids. In rev-vdW-DF2's tests of this slab with Cl, CO and an adatom, a finer k-mesh than the energies' moved an energy of adsorption by up to 0.04 eV (2.3%), a wider cell (where the site was the same) by 0.009 eV (0.5%), and more held layers by 0.06 eV (3.7%), where the percentages are of those energies' mean size.", "method": "Plane-wave PAW DFT. rev-vdW-DF2 made the structures and vibrations, from starts that learned potentials proposed, and r²SCAN+rVV10, optB88-vdW and RPBE are single points on those structures. optB88-vdW is close kin to rev-vdW-DF2, so their agreement shows little, and RPBE has no dispersion, so it binds large fragments too weakly. A star marks what is adsorbed. Each fragment is alone in its cell on a clean face, where a film that grows is crowded and rough. Energies are electronic, with no zero-point energy unless they say so. The slab is Al56Rh56, with its lowest 56 atoms held, in a cell of 1.77 nm² by 25 Å, with a dipole correction. Its k-mesh is 2×2 shifted for structures and 2×2 shifted for energies, which are extrapolated from a Gaussian smearing of 0.2 eV. Each energy had a search for lower electronic states. rev-vdW-DF2's also tested for a magnet, and the other methods have spin only where it found one. Free molecules and solids were relaxed in rev-vdW-DF2 too, in cells and meshes of their own, and each method has one cutoff for them and the slab. Atoms count as bonded within 1.22 times the sum of their covalent radii plus 0.1 Å, and hollows of different stacking aren't told apart. Wavenumbers are with the slab held still, so by the reduced mass the stretch of a bond to one of its atoms is too low, by up to about half where that atom is much the lighter.", "search": "The learned potential PET-MAD relaxed 112 starts, which were made by docking it at random sites. It then tried 96 changes to the lowest. Another learned potential relaxed 144 more starts. DFT relaxed 4 of the proposed structures. Its state came from none of those searches' starts, but from a second search or a saddle's descent.", "known_errors": ["Against 9 binding energies of H, O and small molecules on Ru, Rh and Ir, derived from measurements, the mean absolute error was 0.33 eV (29% of the mean size) in rev-vdW-DF2, 0.49 (43%) in r²SCAN+rVV10, 0.33 (29%) in optB88-vdW and 0.29 (25%) in RPBE. In rev-vdW-DF2, all of them were too strong. RPBE's error is mostly that of NH₃ and two alkanes, which it binds too weakly or not at all. In rev-vdW-DF2, 7 differences between them of over 0.2 eV (0.61 on average) were 25% off, and 100% had the right sign. So rev-vdW-DF2 missed our pass mark (0.2 eV and 25%, with differences under 50% off and 85% right in sign). Trends between faces are barely tested. No measured case had a halogen, a precursor or a large ligand, or was on Mo or a compound.", "In all 26 whole reactions that were checked against tabulated enthalpies (of metal halides, carbonyls and RuO₄), all four methods put the way from the gaseous precursor to the film too far uphill, by a mean 1.6 to 1.9 eV a molecule (47% to 57% of the mean size). Their spread doesn't show this error, and how it's shared among the steps is unknown.", "A random 75 early fragments were searched again, about three times as hard and from another seed. In rev-vdW-DF2 that found a state over 0.1 eV lower (3% of a mean formation energy) in 6 of them, by at most 0.8 eV. The larger ones among them had had about 50 to 65 starts on PET-MAD, where later ones have 112."], "first_starts_that_became_something_else_on_PET-MAD": {"Al(CH3CH(CH3)CH2CHCHCHCHCH)(CH3CH(CH2)CH3)*": 1, "Al(CH3CH(CH2)CH3)(C6H6)* + CH3CH2CH3*": 1}, "adsorption_energy_eV": {"reaction": "Al(CH3CH(CH2)CH3)2Cp(g) → Al(CH3CH(CH2)CH3)2(Cp)*", "rev-vdW-DF2": -2.57, "r²SCAN+rVV10": -2.95, "optB88-vdW": -2.47, "RPBE": -0.08, "range": "2.87 eV, 142% of their mean size (0.48 eV without RPBE)", "signs": "agree"}, "formation_energy_eV": {"reaction": "Al(solid) + 13 CH4(g) → Al(CH3CH(CH2)CH3)2(Cp)* + 14.5 H2(g)", "rev-vdW-DF2": 8.32, "r²SCAN+rVV10": 9.32, "optB88-vdW": 8.19, "RPBE": 12.77, "range": "4.58 eV, 47% of their mean size (1.13 eV without RPBE)", "signs": "agree"}, "desorption": {"about": "Whole, by detailed balance with an ideal gas, assuming that every collision sticks with no barrier, on 15 sites a nm². It may react sooner. The adsorbate's atoms vibrate harmonically on a rigid slab, with imaginary modes and those under 50 cm⁻¹ raised to that, which understates the entropy of what is loosely bound.", "°C": [200, 300, 400], "rev-vdW-DF2_zero_point_change_on_adsorbing_eV": -0.09, "free_energy_of_adsorption_at_10_Pa_eV": {"rev-vdW-DF2": [-1.05, -0.72, -0.4], "r²SCAN+rVV10": [-1.43, -1.1, -0.77], "optB88-vdW": [-0.95, -0.62, -0.29]}, "log10_rate_constant_per_s": {"rev-vdW-DF2": [-7.5, -2.6, 0.7], "r²SCAN+rVV10": [-11.4, -5.9, -2.1], "optB88-vdW": [-6.4, -1.7, 1.5], "range": [5.0, 4.2, 3.6]}, "unbound_at_this_structure_or_too_weakly_bound_for_a_rate_in": ["RPBE"]}, "in_rev-vdW-DF2": {"bonded": "Al to 1 Al and 1 Rh; C to 1 Al; C to 1 Rh (×4)", "bonds_to_the_slab_Å": {"Al1–Rh(s)": [2.49], "Al1–Al(s)": [2.82], "C28–Al(s)": [2.17], "C30–Rh(s)": [2.23], "C32–Rh(s)": [2.3], "C34–Rh(s)": [2.24], "C36–Rh(s)": [2.29]}, "own_bonds_Å": {"Al1–C2": 2.02, "C2–C5": 1.53, "C5–H6": 1.14, "C5–C7": 1.52, "C5–C11": 1.53, "Al1–C15": 2.01, "C15–C18": 1.53, "C18–C20": 1.53, "C18–C24": 1.53, "Al1–C28": 2.43, "C28–C30": 1.5, "C30–C32": 1.43, "C32–C34": 1.48, "C28–C36": 1.51, "C34–C36": 1.43}, "bader_charge_e": -0.35, "bader_charges_e": {"Al1": 2.1, "C2": -0.63, "C5": 0.07, "C7": 0.02, "C11": 0.02, "C15": -0.65, "C18": 0.08, "C20": 0.02, "C24": 0.02, "C28": -0.62, "C30": -0.11, "C32": -0.18, "C34": -0.14, "C36": -0.13}, "work_function_eV": {"clean": 5.02, "with_it": 4.5}, "d_band_centre_of_the_bonded_atoms_when_clean_eV": -1.62, "largest_move_of_a_slab_atom_Å": 0.17, "wavenumbers_cm-1": "34 44 53 58 67 81 85 98 120 126 142 155 176 193 209 216 226 253 256 261 292 317 322 343 349 370 382 411 420 542 563 568 591 615 641 748 752 791 801 804 805 841 884 892 897 911 926 930 932 940 941 955 974 984 995 1026 1035 1041 1051 1123 1143 1145 1152 1159 1170 1176 1223 1229 1264 1283 1288 1297 1324 1341 1343 1349 1354 1359 1366 1380 1420 1423 1429 1431 1439 1445 1447 1449 2433 2709 2772 2858 2884 2888 2904 2910 2913 2924 2934 2962 2971 2980 2980 2983 2985 2987 3012 3069 3080 3092 3100", "poses_and_their_eV_above_it_on_the_structures_mesh": [["Al to 1 Al and 1 Rh; C to 1 Al; C to 1 Rh (×4)", 0.0], ["Al to 1 Al and 1 Rh; C to 1 Rh (×4); C to 1 Al", 0.18]], "structure_Å": "Al1 0.00 0.00 2.21; C2 -1.14 -1.18 3.40; H3 -1.05 -0.76 4.42; H4 -0.64 -2.16 3.44; C5 -2.63 -1.41 3.09; H6 -2.73 -1.58 1.97; C7 -3.47 -0.18 3.43; H8 -3.41 0.04 4.51; H9 -3.14 0.72 2.89; H10 -4.54 -0.34 3.18; C11 -3.18 -2.66 3.76; H12 -2.61 -3.56 3.46; H13 -3.12 -2.58 4.86; H14 -4.24 -2.83 3.48; C15 0.98 1.56 3.02; H16 1.53 1.20 3.92; H17 1.79 1.83 2.29; C18 0.22 2.84 3.39; H19 -0.34 3.20 2.49; C20 1.17 3.97 3.80; H21 1.90 4.18 3.00; H22 1.74 3.69 4.70; H23 0.62 4.90 4.01; C24 -0.82 2.58 4.49; H25 -1.56 1.83 4.18; H26 -0.33 2.21 5.40; H27 -1.36 3.51 4.74; C28 1.95 -1.45 2.23; H29 1.67 -1.06 3.23; C30 1.65 -2.91 2.08; H31 0.75 -3.35 2.51; C32 2.87 -3.65 1.99; H33 2.99 -4.67 2.37; C34 4.00 -2.68 2.02; H35 4.97 -2.95 2.43; C36 3.45 -1.37 2.09; H37 4.00 -0.53 2.51; Al(s) 1.70 -0.90 0.15; Rh(s) -0.68 -0.04 -0.19; Rh(s) 1.82 -3.56 -0.05; Rh(s) 4.18 -1.81 -0.04"}, "doubts": ["Some of these results are doubtful; see the notes after them."], "notes_on_the_results": {"doubts": ["It has a ring that lies on the slab, and holds its Al by only one carbon, so it's well on the way to splitting.", "In DFT 2 of its 4 starts didn't stay whole, and the lowest of those became Al(CH3CH(CH2)CH3)2* + (Cp)*, so this minimum may be a high and short-lived one, whose energy is no guide to how strongly the face binds it."]}, "run_times": ["a search for a fragment's poses with the learned potential PET-MAD (149 atoms): 1,709 s on 16 vCPUs (Intel Xeon).", "relaxations with a learned potential, and not DFT (149 atoms): 50 s on one shared H100.", "rev-vdW-DF2 relaxation of a slab, 5 runs (112 to 149 atoms): 67 to 2,191 s each on 16 vCPUs (AMD EPYC, Intel Xeon).", "rev-vdW-DF2 single point on a slab, with a search for lower electronic states, 3 runs (112 to 149 atoms): 44 to 496 s each on 16 vCPUs (AMD EPYC).", "r²SCAN+rVV10 single point on a slab, with a search for lower electronic states, 2 runs (112 to 149 atoms): 207 to 220 s each on 16 vCPUs (AMD EPYC).", "optB88-vdW single point on a slab, with a search for lower electronic states, 2 runs (112 to 149 atoms): 58 to 180 s each on 16 vCPUs (AMD EPYC, Intel Xeon).", "RPBE single point on a slab, with a search for lower electronic states, 2 runs (112 to 149 atoms): 45 to 91 s each on 16 vCPUs (AMD EPYC, Intel Xeon).", "rev-vdW-DF2 force constants of an adsorbate by finite differences in the DFT code, 7 runs (149 atoms): 798 to 3,174 s each on 16 vCPUs (AMD EPYC, Intel Xeon)."]}